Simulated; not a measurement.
{"formula": "Ti4SnP2S", "space_group": "P-6m2", "property": "Mössbauer parameters", "of": {"nucleus": "119Sn"}, "method": {"name": "r²SCAN", "program": "dft", "known_error": "In our tests its isomer shifts missed 27 measured ones by 0.12 mm/s on average, and its splittings were typically a quarter off, and too large for tin(II)."}, "notes": ["The parameters are for atoms at rest. Velocities are for the γ ray of 23.87 keV. The splitting has the sign of eQVzz, for the excited level's tabulated quadrupole moment Q of −132 mb (Stone, IAEA, INDC(NDS)-0833, 2021).", "The isomer shift is against CaSnO₃ or SnO₂, from the density at the nucleus by a straight line that is fitted to the measured shifts of 27 sites. How well it ranks similar crystals hasn't been tested.", "Spin–orbit coupling is left out, which can move the gradients at and beside Sn. In our tests it moved some heavy elements' by next to nothing, and Bi's in Bi₂Se₃ by over half."], "values": {"sites": {"Sn": {"isomer_shift_mm_per_s": 2.05, "quadrupole_splitting_mm_per_s": 1.91, "Vzz_1e21_V_per_m2": -23.0, "asymmetry": 0, "Vzz_axis": "along c"}}}, "structure": {"cell": {"a": 3.506, "c": 12.573}, "sites": [["Ti", "2g", 0, 0, 0.3735], ["Ti", "2h", "1/3", "2/3", 0.1668], ["Sn", "1a", 0, 0, 0], ["P", "2i", "2/3", "1/3", 0.2672], ["S", "1d", "1/3", "2/3", 0.5]], "relaxed_in": "r²SCAN", "starting_structure": "a calculated one from the Open Quantum Materials Database"}, "ground_state": {"method": "r²SCAN", "program": "dft", "energy_above_hull_meV_per_atom": 54, "magnetic_order": "none"}, "notes_on_the_results": {"notes": ["By Löwdin's projections, Sn's valence shell holds 1.50 s and 2.94 p electrons, of which the p orbital along the axis of Vzz holds 1.18 electrons, and the two across it 0.88 each on average. These counts move charge from anions to cations, so they compare only between sites with like neighbours, and to about 0.03 electron. In our tests such counts followed large changes of a gradient, but not always those of about 10%. In a few test crystals an s electron was worth about +3.6 mm/s of shift, and a p electron −0.4."]}, "run_times": {"this_property": ["r²SCAN single point with electric field gradients (8 atoms, 3,703 k-points): 38 s on 16 vCPUs (Intel Xeon).", "r²SCAN single point with electric field gradients (8 atoms, 1,620 k-points): 48 s on 4 vCPUs (Intel Xeon).", "r²SCAN single point (8 atoms, 784 k-points): 42 s on 4 vCPUs (Intel Xeon).", "Together these used 16 vCPU-minutes."]}}